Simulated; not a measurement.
{"formula": "TlAg2MoCl6", "space_group": "R-3", "property": "Bader charges", "method": {"name": "r²SCAN+U+rVV10 (U = 2.7 eV on Mo), with Bader's analysis of the density", "program": "our DFT code", "known_error": "In our tests on over 100 crystals, our DFT code's and VASP's mean charges of an element differed by 0.01 e in the median, and by about 0.3 e at most, in perchlorates, where our DFT code's match a calculation with all the electrons."}, "notes": ["A Bader charge is not an oxidation state: in a salt it's usually smaller, and in an alloy it also counts how the atoms share the space.", "Our own script averages the atoms' charges, and gives any maximum of the density on a bond between two like atoms of a non-metal or metalloid to those atoms.", "The values leave out spin–orbit coupling.", "The remaining notes are on the crystal's structure and ground state.", "r²SCAN+U+rVV10 can choose the wrong magnetic order, or give one to a crystal that really has none."], "caution": "The crystal's structure or ground state is in some doubt; see the notes after the results.", "values": {"mean_charges_e": {"Tl": 0.78, "Ag": 0.61, "Mo": 1.76, "Cl": -0.62}, "mean_basin_volumes_Å3": {"Tl": 32.3, "Ag": 18.8, "Mo": 14.0, "Cl": 28.9}}, "structure": {"cell": {"a": 6.674, "c": 21.023}, "sites": [["Tl", "3a", 0, 0, 0], ["Ag", "6c", 0, 0, 0.162], ["Mo", "3b", 0, 0, 0.5], ["Cl", "18f", -0.0171, 0.2928, 0.5688]], "relaxed_in": "r²SCAN+U+rVV10 (U = 2.7 eV on Mo)", "starting_structure": "a calculated one from the Alexandria database"}, "ground_state": {"method": "r²SCAN+U+rVV10", "program": "our DFT code", "energy_above_hull_meV_per_atom": 33, "magnetic_order": "antiferromagnetic"}, "notes_on_the_results": {"notes": ["The basins leave out 5% of the cell, where the density is under 0.001 electrons per bohr³.", "The remaining notes are on the crystal's structure and ground state.", "The crystal's relaxation moved far from the starting structure.", "The gap in r²SCAN+U+rVV10 may be too narrow, but a U on Mo or W can also open a gap in a crystal that is really a metal."]}, "run_times": {"this_property": ["Our DFT code, r²SCAN+U+rVV10 single point with Bader charges (20 atoms, 100 k-points, spin-polarised): 1.8 min on 16 vCPUs (Intel Xeon)."]}}